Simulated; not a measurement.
{"material": "a (100) superlattice of rutile TiO₂ and SnO₂, with 7 and 1 planes of cations in turn, stress-free", "wanted": "its permittivity, soft modes and gap, as a capacitor's dielectric", "series": ["a (hkl) superlattice of rutile TiO₂ and SnO₂, with 7 and 1 planes of cations in turn, stress-free: the layers' plane changes", "a (100) superlattice of rutile TiO₂ and SnO₂, stress-free: the number of planes of each changes", "a (100) superlattice of rutile TiO₂ and another oxide, with 7 and 1 planes of cations in turn, stress-free: that oxide changes"], "method": "Plane-wave PAW DFT in VASP 6.6.1 (a patched build, r10), at 0 K and without spin, in a neutral periodic cell, Ti₁₄Sn₂O₃₂. It has a cutoff of 600 eV, mostly the GW potentials, a correction for Pulay stress, and 24 k-points, moved a quarter of a step off Γ. The learned potential PET-MAD searched for distortions from 34 shaken starts, and PBEsol relaxed its lowest 2 minima and went on from the lowest. Each functional relaxed the atoms and the lattice itself, and went on downhill wherever a vibration at Γ was unstable, alone or with a strain, whose stiffness was taken from the learned potential. So only distortions with this cell's period were tried. Force constants are by central differences: along all 141 directions in PBEsol, and along the soft and polar ones (25 in r²SCAN+rVV10 and 26 in the LDA) in the others, with PBEsol's between the rest. Optical permittivities and Born charges are by perturbation theory, which VASP doesn't have for meta-GGAs. So each permittivity that is labelled r²SCAN+rVV10 has that functional's structure and forces, but PBEsol's optical part and Born charges on that structure. For fields of 1 MV/cm, the atoms are relaxed at fixed strain under the field's forces on their zero-field Born charges, with the symmetry that the field leaves. Gaps are on a finer mesh through Γ. A hybrid's is for the r²SCAN+rVV10 structure, as PBEsol's gap there plus the hybrid's change from it on a coarse mesh. The dielectric-dependent hybrid is PBE0 with its share of exact exchange set to 1 over PBEsol's mean optical permittivity there.", "definitions": "Permittivities are relative and at fixed strain, for one domain with classical ions at 0 K, and have no part from moving walls, hopping defects or carriers. a, b and c are the conventional axes of the ideal rutile structure, as this cell deforms them. Where it shears them, values along a, b and c are along the three perpendicular directions that lie nearest to them. A mean is a third of the trace. A numerical range is for every force constant being 0.1 eV/Å² stiffer or softer, and a permittivity is given as over a value where a direction that carries a dipole is too flat to resolve. The permittivity between two fields is the change in electric displacement over the change in field, each applied to the relaxed cell. An axis's soft mode is the lowest transverse vibration that gives at least a tenth of the ions' permittivity along it, or else the one that gives most. Where several give about a tenth, a slight change in the forces can change which that is. A negative frequency is an imaginary one. A polar distortion is one that allows a polarisation which the ions on their ideal sites wouldn't, and may be only a dopant's off-centring. Shifts are from the nearest ideal sites, less the anions' mean shift. Their polarisation has no part from the electrons, and includes that of the atoms that move around a dopant or vacancy, which isn't ferroelectricity. Space groups hold within 0.012 Å, and coordinations are Hoppe's effective ones. A cell's framework is the bonds of the cations on Ti's sites, up to 1.3 times each one's mean length. The cell counts as its phase while it keeps most of the ideal framework's bonds, gains few others, and keeps roughly its shape, so it may be tilted, distorted, or rebuilt around a dopant.", "known_errors": ["Against measurements, where the first method is judged by marks that were set beforehand. In these checks alone, a cell with any polar distortion counts as having a 1/ε of 0, since none of the measured crystals is ferroelectric.", "1/ε of rutile, anatase, SnO₂ and GeO₂ at room temperature, in r²SCAN+rVV10, PBEsol and the LDA: 7 values are off by a mean 27%, 31% and 21%, or with signs −23%, −31% and −19% (mark 20%). That misses.", "1/ε of rutile, titanates and BaZrO₃ under 50 K, in r²SCAN+rVV10, PBEsol and the LDA: 6 values are off by a mean 32%, 49% and 31%, or with signs −27%, −49% and −2.7% (mark 20%). That misses.", "1/ε between undoped oxides or their axes, in r²SCAN+rVV10, PBEsol and the LDA: 20 changes are off by 23%, 24% and 26% of their mean size (mark 50%); the sign is right in 20, 20 and 20 of 20 (mark 80%). That passes. Scored again afterwards, with each polar cell's own permittivity: 20 changes are off by 24%, 26% and 26% of their mean size; the sign is right in 20, 19 and 20 of 20.", "SrTiO₃'s permittivity between ±1 MV/cm at room temperature, from a fit that is probably extrapolated, and which of two directions in rutile a field lowers more, in r²SCAN+rVV10, PBEsol and the LDA: 1 value is off by 39%, 54% and 17%, or with signs 39%, 54% and 17% (mark 30%); the sign is right in 1, 1 and 1 of 1 (mark 100%). That misses.", "Undoped oxides' soft modes at room temperature, in r²SCAN+rVV10, PBEsol and the LDA: 11 values are off by a mean 17%, 27% and 15%, or with signs −14%, −27% and −9% (mark 15%). That misses.", "Undoped oxides' lattice constants at room temperature, in r²SCAN+rVV10, PBEsol and the LDA: 12 values are off by a mean 0.2%, 0.3% and 1.2%, or with signs −0.2%, −0.3% and −1.2% (mark 0.5%). That passes.", "Undoped oxides' optical permittivity, which for the first method is PBEsol's on its structure, in r²SCAN+rVV10, PBEsol and the LDA: 7 values are off by a mean 15%, 16% and 15%, or with signs 15%, 16% and 15% (mark 10%). That misses.", "Undoped oxides' gaps, mostly optical ones, in HSE06, the dielectric-dependent hybrid, r²SCAN+rVV10, PBEsol and the LDA: 18 values are off by a mean 8%, 6%, 29%, 42% and 40%, or with signs −2.6%, 3.0%, −29%, −42% and −40% (mark 10%); 11 changes are off by 38%, 20%, 38%, 48% and 43% of their mean size (mark 50%); the sign is right in 10, 11, 10, 9 and 10 of 11 (mark 80%). That passes.", "No superlattice has a check against measurements.", "Undoped rutile TiO₂ is much too soft here. Its permittivity in r²SCAN+rVV10 is about 270 along a and 440 along c, against a measured 90 and 167 at room temperature, and 115 and 251 at 4 K (Samara and Peercy). So it probably turns polar too readily with strain or dopants. In PBEsol even the stress-free crystal distorts, by its vibration at (½, ½, ¼), which the real one doesn't.", "A ferroelectric cell's permittivity is that of one frozen domain. So a dopant or strain that makes it more polar can lower it here, and yet raise it at room temperature, by bringing the Curie point nearer. No such permittivity has a check against measurements.", "A finer k-mesh moved a soft mode's force constant by up to 0.1 eV/Å² in rutile, anatase and SrTiO₃, which is about 3% of a permittivity of 100, and 30% of one of 1,000. Equivalent axes can differ by as much. Four cases were repeated whole on finer meshes, which moved their gaps by under 1%.", "In the first 63 repeats in Quantum ESPRESSO, with other potentials, PBEsol's 1/ε differed by a median 3%. Soft crystals differed more: KTaO₃'s permittivity was about 330 here and 2,500 there, and BaO's 109 and 75.", "The learned potential slightly favours polar forms. Of the first 135 cells that were searched again from another seed, two ended lower, by 1 and 4 meV per formula unit. "], "doubts": ["Some of these results are doubtful; see the notes after them."], "static_permittivity_normal_to_the_layers": {"r²SCAN+rVV10": 73.0, "PBEsol": 74.3, "LDA": 67.9}, "static_permittivity_along_a_b_c": {"r²SCAN+rVV10": [73.0, 160, 1030], "PBEsol": [74.3, 145, 387], "LDA": [67.9, 130, 570]}, "mean_static_permittivity": {"r²SCAN+rVV10": 421, "PBEsol": 202, "LDA": 255}, "optical_permittivity_along_a_b_c": {"PBEsol on the r²SCAN+rVV10 structure": [6.8, 6.96, 8.25], "PBEsol": [6.69, 6.84, 8.03], "LDA": [6.8, 6.98, 8.25]}, "normal to the layers": {"static_permittivity's_numerical_range": {"r²SCAN+rVV10": [71.5, 74.6], "PBEsol": [72.6, 76.1], "LDA": [66.6, 69.3]}, "permittivity_between_fields_of_±1_MV_per_cm": {"r²SCAN+rVV10": 72.7, "PBEsol": 74.4, "LDA": 67.7}, "polarisation_gained_in_each_field_uC_per_cm2": {"r²SCAN+rVV10": [6.35, 6.35], "PBEsol": [6.5, 6.5], "LDA": [5.9, 5.9]}, "energy_stored_in_each_field_J_per_cm3": {"r²SCAN+rVV10": [3.17, 3.17], "PBEsol": [3.24, 3.24], "LDA": [2.96, 2.96]}}, "soft_mode_along_a_b_c_per_cm": {"r²SCAN+rVV10": [172, 129, 45], "PBEsol": [168, 136, 77], "LDA": [197, 146, 56]}, "its_share_of_the_ions'_permittivity": {"r²SCAN+rVV10": [0.13, 0.56, 0.42], "PBEsol": [0.15, 0.9, 0.6], "LDA": [0.72, 0.9, 0.24]}, "the_cell's_lowest_and_highest_optical_vibration_per_cm": {"PBEsol": [53, 793]}, "gap_eV": {"r²SCAN+rVV10": 2.23, "PBEsol": 1.96, "LDA": 1.85, "HSE06": 3.43, "dielectric-dependent hybrid": 3.1}, "dielectric-dependent_hybrid's_share_of_exact_exchange": 0.136, "space_group": {"r²SCAN+rVV10": "P2/m", "PBEsol": "P2, with a polar distortion", "LDA": "P2/m"}, "a_b_c_A": {"r²SCAN+rVV10": [4.61, 4.603, 2.981], "PBEsol": [4.622, 4.614, 2.975], "LDA": [4.58, 4.572, 2.951]}, "angles_deg": {"r²SCAN+rVV10": [90.0, 90.0, 90.0], "PBEsol": [90.0, 90.0, 90.0], "LDA": [90.0, 90.0, 90.0]}, "volume_per_formula_unit_A3": {"r²SCAN+rVV10": 31.63, "PBEsol": 31.72, "LDA": 30.9}, "mean_polar_shift_of_Ti_along_a_b_c_A": {"r²SCAN+rVV10": [0.0, 0.0, 0.0], "PBEsol": [0.0, 0.0, 0.066], "LDA": [0.0, 0.0, 0.0]}, "polarisation_of_the_ions'_shifts_by_formal_charges_uC_per_cm2": {"r²SCAN+rVV10": 0.0, "PBEsol": 11.7, "LDA": 0.0}, "what_explains_them_in_r²SCAN+rVV10": {"by_element": {"Ti": {"mean_bond_A": 1.959, "shortest_bond_A": 1.947, "coordination": 6.0, "largest_shift_A": 0.1, "mean_PBEsol_born_charge_along_a_b_c_e": [5.83, 6.18, 7.67]}, "Sn": {"mean_bond_A": 2.035, "shortest_bond_A": 2.019, "coordination": 6.0, "largest_shift_A": 0.0, "mean_PBEsol_born_charge_along_a_b_c_e": [6.41, 4.93, 4.3]}, "O": {"largest_shift_A": 0.11, "mean_PBEsol_born_charge_along_a_b_c_e": [-2.95, -3.01, -3.62]}}, "framework's_bonds": {"ideal": 96, "lost": 0, "new": 0}, "valence_edge": {"over_the_mean_potential_at_the_oxygen_cores_eV": 122.77, "elements'_shares": {"O": 0.98}}, "conduction_edge": {"over_the_mean_potential_at_the_oxygen_cores_eV": 125.0, "elements'_shares": {"Ti": 0.93, "O": 0.05}}}, "changes": {"from": "rutile TiO₂, stress-free", "1000 over the mean static permittivity": {"r²SCAN+rVV10": -0.7, "PBEsol": 2.9, "LDA": -0.2, "methods_agree_on_the_sign": "no"}, "the gap, in eV": {"r²SCAN+rVV10": 0.02, "PBEsol": 0.09, "LDA": 0.01, "HSE06": 0.03, "dielectric-dependent hybrid": 0.1, "methods_agree_on_the_sign": "too close to tell"}}, "r²SCAN+rVV10_structure": {"cell_A": [[-0.001, 4.603, 0.0], [0.0, 0.0, 5.962], [18.439, -0.004, 0.0]], "fractional_positions": {"Ti": "0.0000 0.0000 0.0052; 0.4992 0.2500 0.1285; 0.0000 0.5000 0.0052; 0.4992 0.7500 0.1285; 0.9999 0.0000 0.2518; 0.5000 0.2500 0.3750; 0.9999 0.5000 0.2518; 0.5000 0.7500 0.3750; 0.0001 0.0000 0.4982; 0.5008 0.2500 0.6215; 0.0001 0.5000 0.4982; 0.5008 0.7500 0.6215; 0.0000 0.0000 0.7448; 0.0000 0.5000 0.7448", "Sn": "0.5000 0.2500 0.8750; 0.5000 0.7500 0.8750", "O": "0.3044 0.0000 0.0803; 0.6939 0.0000 0.1769; 0.8023 0.2500 0.0528; 0.1935 0.2500 0.2032; 0.3044 0.5000 0.0803; 0.6939 0.5000 0.1769; 0.8023 0.7500 0.0528; 0.1935 0.7500 0.2032; 0.3067 0.0000 0.3263; 0.6933 0.0000 0.4237; 0.8066 0.2500 0.3004; 0.1934 0.2500 0.4496; 0.3067 0.5000 0.3263; 0.6933 0.5000 0.4237; 0.8066 0.7500 0.3004; 0.1934 0.7500 0.4496; 0.3061 0.0000 0.5731; 0.6956 0.0000 0.6697; 0.8065 0.2500 0.5468; 0.1977 0.2500 0.6972; 0.3061 0.5000 0.5731; 0.6956 0.5000 0.6697; 0.8065 0.7500 0.5468; 0.1977 0.7500 0.6972; 0.2906 0.0000 0.8228; 0.7094 0.0000 0.9272; 0.8084 0.2500 0.7930; 0.1916 0.2500 0.9570; 0.2906 0.5000 0.8228; 0.7094 0.5000 0.9272; 0.8084 0.7500 0.7930; 0.1916 0.7500 0.9570"}}, "notes_on_the_results": {"doubts": ["The cell has a polar distortion in PBEsol but not in r²SCAN+rVV10 and the LDA, so their static permittivities lie on opposite sides of a polar instability.", "In PBEsol the cell is polar, so its permittivity may be a frozen ferroelectric's, and far from that at room temperature."]}, "run_times": ["a search with the learned potential PET-MAD, 3 runs (24 to 48 atoms): 56 to 186 s each on 16 vCPUs (AMD EPYC).", "PBEsol relaxation in VASP, 5 runs (48 atoms): 748 to 2,427 s each on 32 vCPUs (AMD EPYC, Intel Xeon).", "PBEsol forces on displaced atoms in VASP, 20 runs (48 atoms): 1,234 to 4,117 s each on 32 vCPUs (AMD EPYC, Intel Xeon).", "r²SCAN+rVV10 relaxation in VASP, 2 runs (48 atoms): 6,763 to 6,913 s each on 32 vCPUs (AMD EPYC, Intel Xeon).", "a relaxation in VASP, with no result as it passed its time limit: 7,204 s on 32 vCPUs (AMD EPYC).", "PBEsol permittivity and Born charges by perturbation theory in VASP, 2 runs (48 atoms): 11,734 to 14,152 s each on 32 vCPUs (AMD EPYC, Intel Xeon).", "r²SCAN+rVV10 forces on displaced atoms in VASP, 9 runs (48 atoms): 1,969 to 3,090 s each on 32 vCPUs (AMD EPYC, Intel Xeon).", "r²SCAN+rVV10 relaxation under constant forces in VASP (48 atoms): 3,452 s on 32 vCPUs (AMD EPYC).", "r²SCAN+rVV10 levels on a fine mesh in VASP (48 atoms): 1,207 s on 32 vCPUs (AMD EPYC).", "PBEsol relaxation under constant forces in VASP (48 atoms): 1,937 s on 32 vCPUs (AMD EPYC).", "PBEsol levels on a fine mesh in VASP, 2 runs (48 atoms): 562 to 869 s each on 32 vCPUs (AMD EPYC).", "LDA relaxation in VASP, 2 runs (48 atoms): 1,182 to 1,898 s each on 32 vCPUs (AMD EPYC, Intel Xeon).", "LDA forces on displaced atoms in VASP, 5 runs (48 atoms): 1,769 to 3,324 s each on 32 vCPUs (AMD EPYC).", "LDA permittivity and Born charges by perturbation theory in VASP (48 atoms): 17,698 s on 32 vCPUs (Intel Xeon).", "LDA relaxation under constant forces in VASP (48 atoms): 1,726 s on 32 vCPUs (AMD EPYC).", "LDA levels on a fine mesh in VASP (48 atoms): 686 s on 32 vCPUs (AMD EPYC).", "HSE06 single point in VASP, 3 runs (24 to 48 atoms): 648 to 4,154 s each on 32 vCPUs (AMD EPYC, Intel Xeon).", "dielectric-dependent hybrid single point in VASP (48 atoms): 2,350 s on 32 vCPUs (AMD EPYC).", "PBEsol relaxation in VASP, 6 runs (24 atoms): 154 to 585 s each on 16 vCPUs (AMD EPYC, Intel Xeon).", "PBEsol forces on displaced atoms in VASP, 9 runs (24 atoms): 512 to 931 s each on 16 vCPUs (AMD EPYC, Intel Xeon).", "r²SCAN+rVV10 relaxation in VASP, 3 runs (24 atoms): 811 to 1,492 s each on 16 vCPUs (AMD EPYC).", "PBEsol permittivity and Born charges by perturbation theory in VASP, 2 runs (24 atoms): 1,226 to 1,533 s each on 16 vCPUs (AMD EPYC).", "r²SCAN+rVV10 forces on displaced atoms in VASP, 4 runs (24 atoms): 730 to 854 s each on 16 vCPUs (Intel Xeon).", "LDA relaxation in VASP, 2 runs (24 atoms): 320 to 877 s each on 16 vCPUs (AMD EPYC).", "LDA forces on displaced atoms in VASP, 2 runs (24 atoms): 286 to 532 s each on 16 vCPUs (AMD EPYC, Intel Xeon).", "PBEsol levels on a fine mesh in VASP, 2 runs (24 atoms): 229 to 295 s each on 16 vCPUs (AMD EPYC, Intel Xeon)."]}